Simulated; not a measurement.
{"formula": "CsMnCr(CN)6", "space_group": "F-43m", "property": "electric field gradients and quadrupole couplings", "method": {"name": "r²SCAN", "program": "dft", "known_error": "In our tests on 74 crystals, none a known magnet or with a U, 83 quadrupole couplings lay typically 10% from the measured ones, but small ones can be far off, and in four salts with nearly degenerate d orbitals Fe's Mössbauer splittings were mostly 1.6 to 3 times too large."}, "notes": ["The gradients are for atoms at rest. Vzz is the tensor's principal value of largest size. A coupling is the size of eQVzz/h, for the isotope's tabulated quadrupole moment Q (Stone, IAEA, INDC(NDS)-0833, 2021).", "The gradients are those of the magnetic state, whose order, uneven filling of the orbitals or slight distortion can give a site a gradient or an asymmetry that the structure's symmetry forbids. Where it makes a site's atoms differ, the largest is given. An NQR line leaves out the hyperfine field of that order, which would split it.", "The remaining notes are on the crystal's structure and ground state.", "r²SCAN can choose the wrong magnetic order, or give one to a crystal that really has none."], "caution": "The crystal's structure or ground state is in some doubt; see the notes after the results.", "values": {"sites": {"Cs": {"Vzz_1e21_V_per_m2": 0.0}, "Mn": {"Vzz_1e21_V_per_m2": 0.0}, "Cr": {"Vzz_1e21_V_per_m2": 0.0}, "C": {"Vzz_1e21_V_per_m2": -6.22, "asymmetry": 0.04}, "N": {"Vzz_1e21_V_per_m2": -7.12, "asymmetry": 0.1, "Vzz_axis": "along ⟨100⟩ (towards a neighbouring C)", "isotope": "14N", "quadrupole_coupling_size_MHz": 3.52, "highest_NQR_line_MHz": 2.73}}}, "structure": {"cell": {"a": 10.797}, "sites": [["Cs", "4a", 0, 0, 0], ["Mn", "4c", 0.25, 0.25, 0.25], ["Cr", "4d", 0.75, 0.75, 0.75], ["C", "24g", 0.5609, 0.25, 0.25], ["N", "24g", 0.0466, 0.25, 0.25]], "relaxed_in": "r²SCAN", "starting_structure": "a calculated one from the Materials Project"}, "ground_state": {"method": "r²SCAN", "program": "dft", "energy_above_hull_meV_per_atom": 244, "magnetic_order": "ferrimagnetic"}, "notes_on_the_results": {"notes": ["Among the atoms of N, Vzz lies along 3 different directions.", "By Löwdin's projections, N's p orbital along the axis of Vzz holds 1.49 electrons, and the two across it 1.18 each on average. These counts move charge from anions to cations, so they compare only between sites with like neighbours, and to about 0.03 electron. In our tests such counts followed large changes of a gradient, but not always those of about 10%.", "The remaining notes are on the crystal's structure and ground state.", "Without a U, the gap in r²SCAN of a compound with moments on an open d shell can be several times too narrow."]}, "run_times": {"this_property": ["r²SCAN single point with electric field gradients (15 atoms, 5×5×5 k-mesh, spin-polarised): 30 s on 4 vCPUs (AMD EPYC).", "r²SCAN single point (15 atoms, 5×5×5 k-mesh, spin-polarised): 27 s on 4 vCPUs (AMD EPYC).", "Together these used 3.8 vCPU-minutes."]}}